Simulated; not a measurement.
{"formula": "C4H2O4N2", "space_group": "P2_1/c", "property": "orbital make-up of the electronic states", "method": {"name": "r²SCAN+rVV10, with Löwdin's projections of the states", "program": "our DFT code", "known_error": "In our tests on 61 crystals, our DFT code and VASP agreed within 0.05 eV on a centre and 1 point on a share nine times in ten, but another choice of orbitals often changes a share by 10 to 60% of itself, and typically moves a centre by 0.1 eV, or by 0.3 for an early metal's d and 0.7 for a metal's p."}, "notes": ["Our DFT code projects the states on free atoms' orbitals, made orthogonal by Löwdin's method, and our own script averages over energy, so counts and shares are approximate.", "A shell's centre is the mean energy of the middle 80% of its filled states, over all its element's atoms, and its marks are the means around their 10% and 90% points. Its count includes its share of the bonds, so a formally empty shell has one too.", "Energies are from the valence-band top, and states are counted down to −12 eV. A shell may have gaps between its marks, so its centre is a mean and needn't be a level. Weight in a distant band can pull a mark far out, and the centre too.", "The shares of the highest filled and the lowest empty state are means over any states that are degenerate with them. Those within 0.3 eV can differ, since a flatter band nearby can outweigh that state.", "The rest of the states lies in shells that aren't named, such as most elements' outer s, or in no orbital, as between the atoms.", "The remaining notes are on the crystal's structure and ground state.", "In a crystal of molecules, the gap in r²SCAN+rVV10 was typically 35 to 45% narrower than by G₀W₀ in our tests."], "caution": "Some of these results are doubtful; see the notes after them.", "values": {"filled_shells": {"C 2p": {"electrons_per_atom": 1.9, "centre_eV": -6.36, "lower_mark_eV": -10.9, "upper_mark_eV": -2.7}, "H 1s": {"electrons_per_atom": 0.5, "centre_eV": -7.6, "lower_mark_eV": -11.5, "upper_mark_eV": -3.5}, "O 2p": {"electrons_per_atom": 4.6, "centre_eV": -2.96, "lower_mark_eV": -6.3, "upper_mark_eV": -0.5}, "N 2p": {"electrons_per_atom": 3.7, "centre_eV": -5.74, "lower_mark_eV": -10.7, "upper_mark_eV": -0.9}}, "shares_within_0.3_eV_of_the_valence_band_top_percent": {"O 2p": 77, "N 2p": 11, "C 2p": 6, "the rest": 5}, "shares_within_0.3_eV_of_the_conduction_band_bottom_percent": {"C 2p": 49, "O 2p": 48, "N 2p": 1, "the rest": 3}, "shares_of_the_highest_filled_state_percent": {"O 2p": 78, "N 2p": 10, "C 2p": 7, "the rest": 5}, "shares_of_the_lowest_empty_state_percent": {"C 2p": 49, "O 2p": 49, "the rest": 2}}, "structure": {"cell": {"a": 4.961, "b": 8.565, "c": 6.37, "beta": 123.19}, "sites": [["C", "4e", 0.1087, 0.1362, 0.437], ["C", "4e", 0.34, 0.0263, 0.6507], ["H", "4e", 0.3705, 0.6772, 0.3325], ["O", "4e", 0.2179, 0.2485, 0.3916], ["O", "4e", 0.3747, 0.555, 0.7268], ["N", "4e", 0.2113, 0.6021, 0.1926]], "relaxed_in": "r²SCAN+rVV10", "starting_structure": "a measured one from the Crystallography Open Database"}, "ground_state": {"method": "r²SCAN+rVV10", "program": "our DFT code", "energy_above_hull_meV_per_atom": 145, "magnetic_order": "none"}, "notes_on_the_results": {"notes": ["What a shell has below the lowest energy that is counted, as in the 2s bands of N, O and F, is left out, so its count can be short. That limit may run through a band here, so the marks and centres of C 2p, H 1s and N 2p may depend on it.", "The remaining notes are on the crystal's structure and ground state.", "Its volume ends 7% smaller than in the measured structure from which it began. The calculation leaves out thermal and zero-point expansion."]}, "run_times": {"this_property": ["Our DFT code, r²SCAN+rVV10 single point with density of states (24 atoms, 90 k-points, 924-point k-mesh for the density of states): 25 s on 16 vCPUs (AMD EPYC)."]}}